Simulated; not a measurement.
{"formula": "Y3CoC4", "space_group": "Immm", "property": "relaxed structure and formation energy", "method": {"name": "r²SCAN", "program": "dft", "known_error": "On magnetic metals in our tests, it missed measured formation enthalpies by 0.08 eV per atom and volumes by 2% on average. Its competing phases and elements may have used any of our builds. Put on one zero, their energies agreed within 0.13 meV per atom in nine of ten, but about one magnetic run in fifty ended in another state."}, "notes": ["A learned potential took the relaxation's first steps, and DFT finished it. No distortion of lower symmetry was looked for, except any that an order of spins or orbitals brings, so the crystal may be unstable against one.", "The hull is built from a list of measured and predicted phases of these elements, in the same method. Most of those were relaxed by a learned potential and then loosely by DFT, which in a few left the potential's cell as it was.", "In our tests the cohesive energies of 22 transition metals missed by 0.4 eV per atom on average, and a compound carries its elements' errors in proportion.", "The states at the Fermi level are averaged over about 0.1 eV.", "A label such as Y1 counts that element's sites, in the structure's order.", "The formation energy is relative to hcp Y (ferromagnetic in r²SCAN, unlike the real metal; the moments lower that metal by about 40 meV per Y atom), ferromagnetic fcc Co (lower in r²SCAN than its usual form) and graphite.", "Our list of phases has no other structure of this formula, so none was compared.", "r²SCAN puts the magnetic metals Cr, Fe and Co too low in energy beside many of their compounds, so one that has been made can seem unstable, most of all where that element is among its competing phases. In our tests, the formation energies of CoSb, Co₂P, Zr₂Co, HfCo₂, FeGe, FeSi and Cr₃Si lay about 0.1 to 0.2 eV per atom above measured ones, but those of Pt's alloys with Cr or Fe (CrPt₃, FePt, FePt₃ and Fe₃Pt) lay about as far below."], "caution": "Some of these results are doubtful; see the notes after them.", "values": {"formation_energy_eV_per_atom": -0.321, "energy_above_hull_meV_per_atom": 113, "cohesive_energy_eV_per_atom": 6.26, "band_gap_eV": 0.0, "states_at_fermi_level_per_eV_per_atom": 0.34, "unenhanced_sommerfeld_coefficient_mJ_per_K2_per_mol_of_atoms": 0.81, "density_g_per_cm3": 5.6, "volume_Å3_per_atom": 13.84, "magnetic_order": "antiferromagnetic", "kind_of_order_is_decided_in_this_method": true, "net_moment_μB_per_formula_unit": 0.0, "dimensions_of_bonding": 3, "is_polar": false, "nearest_neighbours_Å": {"C–C": 1.41, "Co–C": 2.32, "Y–C": 2.54}, "neighbours": {"Y1": "8 C at 2.57 Å, 4 Co at 2.96 Å and 6 Y (4 at 3.33 and 2 at 3.65 Å)", "Y2": "6 C (4 at 2.54 and 2 at 2.58 Å), 2 Co at 2.99 Å and 8 Y (2 at 3.33, 4 at 3.45 and 2 at 3.65 Å)", "Co": "4 C at 2.32 Å and 8 Y (4 at 2.96 and 4 at 2.99 Å)", "C": "1 C at 1.41 Å, 1 Co at 2.32 Å and 5 Y (2 at 2.54, 2 at 2.57 and 1 at 2.58 Å)"}, "shortest_distances_of_other_pairs_Å": {"Co–Co": 3.65}, "lowest_mixture_of_other_formulas": [{"formula": "Y3C4", "space_group": "P4/mnc", "share_of_atoms": 0.583, "formation_energy_eV_per_atom": -0.475, "structure_is_from": "the Materials Project"}, {"formula": "YCoC", "space_group": "P4_2/mmc", "share_of_atoms": 0.25, "formation_energy_eV_per_atom": -0.37, "structure_is_from": "the Materials Project"}, {"formula": "YCoC2", "space_group": "Cc", "share_of_atoms": 0.167, "formation_energy_eV_per_atom": -0.387, "structure_is_by_analogy": true}], "energy_above_that_mixture_meV_per_atom": 113}, "structure": {"cell": {"a": 3.646, "b": 4.664, "c": 13.023}, "sites": [["Y", "2a", 0, 0, 0], ["Y", "4j", 0.5, 0, 0.3179], ["Co", "2c", 0.5, 0.5, 0], ["C", "8l", 0, 0.3488, 0.3725]], "relaxed_in": "r²SCAN", "before_relaxation": {"source": "a calculated one from the Alexandria database", "space_group": "Immm", "cell": {"a": 3.783, "b": 4.468, "c": 12.854}, "sites": [["Y", "2a", 0, 0, 0], ["Y", "4j", 0.5, 0, 0.3141], ["Co", "2c", 0.5, 0.5, 0], ["C", "8l", 0, 0.3379, 0.3806]]}}, "notes_on_the_results": {"notes": ["Through its 8 C, Y1 shares faces with 2 Y, edges with 8 Y and 4 Co, and corners with 8 Y. Through its 6 C, Y2 shares edges with 10 Y and 2 Co, and corners with 4 Y (Y–C–Y 150°) and 2 Co. Through its 4 C, Co shares edges with 8 Y, and corners with 4 Y.", "The relaxed crystal is itself among the listed phases, one built by analogy with a form of Sc₃CoC₄.", "Only some starts reach its moments, and DFT often gives such a metal moments that the real one lacks, so this one's may not be real."]}, "run_times": {"relaxation_and_ground_state": ["The learned potential PET-OMat, first guess at the structure, which DFT may not use (8 atoms): 18 s on 4 vCPUs (AMD EPYC).", "r²SCAN single point, 11 runs: from 4 s (8 atoms, 288 k-points, light settings) to 17 s (8 atoms, 784 k-points) on 4 vCPUs, summing to 2.0 min.", "r²SCAN single point, 13 runs (spin-polarised): from 7 s (16 atoms, 144 k-points, light settings) to 99 s (16 atoms, 432 k-points) on 16 vCPUs, summing to 5.6 min.", "r²SCAN relaxation, 4 runs: from 7 s (8 atoms, 392 k-points, 6 steps) to 82 s (16 atoms, 200 k-points, spin-polarised, 8 steps) on 16 vCPUs (Intel Xeon), summing to 2.4 min.", "r²SCAN single point with band energies (16 atoms, 432 k-points, bands at 282 k-points, spin-polarised): 71 s on 16 vCPUs (Intel Xeon).", "Together these used 2.6 vCPU-hours."]}}